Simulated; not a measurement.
{"formula": "Mn(OH)2", "space_group": "P-3m1", "property": "one free layer's structure and bands, and the energy to peel it off the crystal", "method": {"name": "r²SCAN+U+rVV10 (U = 1.7 eV on Mn), with HSE06 for the gap that is marked so", "program": "dft", "known_error": "Layers with moments or a Hubbard U are all but untested against measurement, and in our tests of r²SCAN+rVV10 on others its exfoliation energies lay within the wide scatter of measurements for three crystals and 35% under the one measurement for a fourth, the gaps of 11 monolayers were on average a fifth narrower than tunnelling spectra give on a substrate (which itself narrows them), and the ionisation energies of three dichalcogenides were within 0.15 eV of the usual values on a substrate, so that with the narrow gaps their affinities came out 0.4 to 0.6 eV too large, while wide-gap BN's ionisation energy was 1.5 eV too small. Those tests were all without HSE06."}, "notes": ["The gap is called direct or indirect in the zone of the layer's magnetic cell.", "Here k is in the reciprocal vectors of the layer's cell.", "The layer's gap and levels depend on the Hubbard U, and on the program: in our tests on three such layers, two programs' gaps differed by 0.03 to 0.5 eV.", "The layer's values leave out spin–orbit coupling.", "The free layer keeps the order of spins that it has within the crystal, and no other was tried.", "The shortest contact between the crystal's layers is H–H.", "The layer was relaxed with about 14 Å of vacuum between its images, keeping its symmetry, and wasn't tested for distortions or unstable vibrations. Its cell is converged to about 0.3% by its stress, with any steps made between relaxations in fixed cells.", "The space group and the ground state are the bulk crystal's, as are the sizes of the errors in the later notes, though their warnings about the method hold for the layer too.", "The remaining notes are on the crystal's structure and ground state.", "In our tests on oxides of divalent Mn or Ni, the gap in r²SCAN with a U was mostly too narrow, by up to 1.8 eV.", "r²SCAN+U+rVV10 can choose the wrong magnetic order, or give one to a crystal that really has none."], "caution": "Some of these results are doubtful; see the notes after them.", "values": {"exfoliation_energy_meV_per_Å2": 37.7, "exfoliation_energy_meV_per_atom": 72, "layer_band_gap_eV": 1.92, "layer_gap_is_direct": null, "layer_least_direct_gap_eV": 1.99, "layer_least_direct_gap_at": "Γ", "layer_band_gap_hse06_eV": 2.58, "layer_ionisation_energy_eV": 2.98, "layer_electron_affinity_eV": 1.06, "layer_magnetic_order": "antiferromagnetic", "layer_thickness_between_outermost_nuclei_Å": 4.06, "layer_strain_when_freed_percent": -0.2, "layer_spacing_in_the_crystal_Å": 4.59, "shortest_contact_between_layers_Å": 1.98}, "structure": {"free_layer": {"layer_group_in_its_standard_setting": "p-3m1", "cell": {"a": 5.733, "b": 6.613, "gamma": 90.0}, "columns": ["element", "x", "y", "height_Å", "moment_within_its_sphere_μB"], "atoms": [["Mn", 0.0, 0.0, 0.0, -4.29], ["Mn", 0.0, 0.5, 0.0, 4.29], ["Mn", 0.5, 0.25, 0.0, -4.29], ["Mn", 0.5, 0.75, 0.0, 4.29], ["O", 0.333, 0.0, -1.073, -0.01], ["O", 0.333, 0.5, -1.073, 0.01], ["O", 0.833, 0.25, -1.073, -0.01], ["O", 0.833, 0.75, -1.073, 0.01], ["O", 0.167, 0.25, 1.073, -0.01], ["O", 0.167, 0.75, 1.073, 0.01], ["O", 0.667, 0.0, 1.073, -0.01], ["O", 0.667, 0.5, 1.073, 0.01], ["H", 0.3328, 0.0, -2.032, 0.0], ["H", 0.3328, 0.5, -2.032, 0.0], ["H", 0.8328, 0.25, -2.032, 0.0], ["H", 0.8328, 0.75, -2.032, 0.0], ["H", 0.1672, 0.25, 2.032, 0.0], ["H", 0.1672, 0.75, 2.032, 0.0], ["H", 0.6672, 0.0, 2.032, 0.0], ["H", 0.6672, 0.5, 2.032, 0.0]], "relaxed_in": "r²SCAN+U+rVV10 (U = 1.7 eV on Mn)"}, "bulk_crystal": {"cell": {"a": 3.316, "c": 4.593}, "sites": [["Mn", "1a", 0, 0, 0], ["O", "2d", "1/3", "2/3", 0.2344], ["H", "2d", "1/3", "2/3", 0.4444]], "relaxed_in": "r²SCAN+U+rVV10 (U = 1.7 eV on Mn)", "starting_structure": "a calculated one from the Materials Project"}}, "ground_state": {"method": "r²SCAN+U+rVV10", "program": "dft", "energy_above_hull_meV_per_atom": 0, "magnetic_order": "antiferromagnetic"}, "notes_on_the_results": {"notes": ["In our tests on Mg(OH)₂ and LiOH, two hydroxides whose layers, like these, form no hydrogen bonds, r²SCAN+rVV10 gave about twice the RPA's exfoliation energy.", "The layer's gap comes out indirect, with its valence top at a point near k = (0.17, 0.5) and its conduction bottom at Γ, but by under 0.1 eV, too little for the method to settle.", "In HSE06, by the DFT code, at the same positions and without spin–orbit coupling, the layer's gap is 2.58 eV. The crystal's gap in HSE06 is 3.51 eV.", "The lowest empty level lies so near the vacuum's that it may be a diffuse state, which spreads out from the layer's faces. Its depth, and so the gap and the affinity, can depend much on the functional.", "The cell given is the layer's magnetic one, with 4 times the area of its chemical cell."]}, "run_times": {"this_property": ["r²SCAN+U+rVV10 single point, 8 runs (20 atoms, spin-polarised): from 7 s to 11 s (both of those: 96 k-points) on 16 vCPUs (AMD EPYC), summing to 70 s.", "r²SCAN+U+rVV10 relaxation in a fixed cell, 5 runs (20 atoms, spin-polarised): from 10 s to 18 s (both of those: 16 k-points, cell with vacuum, 4 steps) on 16 vCPUs (AMD EPYC), summing to 71 s.", "r²SCAN+U+rVV10 single point with band energies, 2 runs (20 atoms, 16 k-points, spin-polarised, cell with vacuum): 14 s (bands at 15 k-points) and 26 s (bands at 43 k-points) on 16 vCPUs (AMD EPYC).", "HSE06 single point with band energies (20 atoms, 12 k-points, bands at 2 k-points, spin-polarised, cell with vacuum): 25 s on 32 vCPUs (AMD EPYC).", "HSE06 single point with band energies (20 atoms, 48 k-points, bands at 2 k-points, spin-polarised): 32 s on 16 vCPUs (AMD EPYC).", "Together these used 70 vCPU-minutes."]}}